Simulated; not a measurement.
{"formula": "ErNi5Si3", "space_group": "Pnma", "property": "electric field gradients and quadrupole couplings", "method": {"name": "r²SCAN", "program": "our DFT code", "known_error": "In our tests on 74 crystals, 83 quadrupole couplings of various elements lay typically 10% from the measured ones, and within 25% four times in five, though small ones can be far off."}, "notes": ["The gradients are for atoms at rest. Vzz is the tensor's principal value of largest size. A coupling is the size of eQVzz/h, for the isotope's tabulated quadrupole moment Q (Stone, IAEA, INDC(NDS)-0833, 2021). A site's number counts its element's sites in the structure's order.", "In our tests on five metals of lanthanides with 4f in the core, each relaxed in both codes, our DFT code's and VASP's gradients at atoms other than the lanthanide and Pt differed by up to a quarter, and small ones and their asymmetries by more.", "Any hyperfine field from the 4f moments of Er is left out.", "The remaining notes are on the crystal's structure and ground state.", "Er is calculated as trivalent, with its 4f electrons held in the core, so their moment and levels are left out. Its PAW file is pslibrary's, regenerated with an added f projector that was set by agreement with VASP."], "caution": "Some of these results are doubtful; see the notes after them.", "values": {"sites": {"Er": {"Vzz_1e21_V_per_m2": null}, "Ni1": {"Vzz_1e21_V_per_m2": 1.89, "asymmetry": 0.17, "Vzz_axis": "at 52° to its shortest bond (to Si)", "isotope": "61Ni", "quadrupole_coupling_size_MHz": 7.42, "highest_NQR_line_MHz": 3.73}, "Ni2": {"Vzz_1e21_V_per_m2": -1.45, "asymmetry": 0.43, "Vzz_axis": "at 59° to its shortest bond (to Si)", "isotope": "61Ni", "quadrupole_coupling_size_MHz": 5.7, "highest_NQR_line_MHz": 2.94}, "Ni3": {"Vzz_1e21_V_per_m2": -2.66, "asymmetry": 0.55, "Vzz_axis": "at 61° to its shortest bond (to Si)", "isotope": "61Ni", "quadrupole_coupling_size_MHz": 10.4, "highest_NQR_line_MHz": 5.46}, "Ni4": {"Vzz_1e21_V_per_m2": -2.19, "asymmetry": 0.11, "Vzz_axis": "towards a neighbouring Ni", "isotope": "61Ni", "quadrupole_coupling_size_MHz": 8.57, "highest_NQR_line_MHz": 4.29}, "Ni5": {"Vzz_1e21_V_per_m2": -2.03, "asymmetry": 0.74, "Vzz_axis": "along b", "isotope": "61Ni", "quadrupole_coupling_size_MHz": 7.97, "highest_NQR_line_MHz": 4.34}, "Si1": {"Vzz_1e21_V_per_m2": 0.54, "asymmetry": 0.16}, "Si2": {"Vzz_1e21_V_per_m2": 3.37, "asymmetry": 0.69}, "Si3": {"Vzz_1e21_V_per_m2": -2.13, "asymmetry": 0.63}}}, "structure": {"cell": {"a": 18.505, "b": 3.748, "c": 6.564}, "sites": [["Er", "4c", 0.144, 0.25, 0.1232], ["Ni", "4c", 0.0153, 0.25, 0.3842], ["Ni", "4c", 0.1153, 0.25, 0.6447], ["Ni", "4c", 0.2935, 0.25, 0.9319], ["Ni", "4c", 0.3006, 0.25, 0.3166], ["Ni", "4c", 0.4945, 0.25, 0.6338], ["Si", "4c", 0.2378, 0.25, 0.6233], ["Si", "4c", 0.414, 0.25, 0.9191], ["Si", "4c", 0.4257, 0.25, 0.3448]], "relaxed_in": "r²SCAN", "starting_structure": "a calculated one from the Materials Project"}, "ground_state": {"method": "r²SCAN", "program": "our DFT code", "energy_above_hull_meV_per_atom": 0, "magnetic_order_without_4f_moments": "none"}, "notes_on_the_results": {"notes": ["In 10²¹ V/m², Vzz comes out as +5.46 (asymmetry 0.21) at Er. That isn't given as a value, since the 4f electrons are frozen as a round shell, which leaves out their own gradient.", "By Löwdin's projections, Ni3's d orbitals hold 8.88 electrons, and dxy + dx²−y² − (dxz + dyz)/2 − dz² is +0.02, with z along the axis of Vzz; Ni4's d orbitals hold 8.87 electrons, and dxy + dx²−y² − (dxz + dyz)/2 − dz² is +0.01, with z along the axis of Vzz; Ni5's d orbitals hold 8.87 electrons, and dxy + dx²−y² − (dxz + dyz)/2 − dz² is −0.01, with z along the axis of Vzz. These counts move charge from anions to cations, so they compare only between sites with like neighbours, and to about 0.03 electron. A positive imbalance makes Vzz more positive, but uneven p orbitals, which aren't counted, often outweigh it.", "The gradient at Ni1, Ni2, Ni3, Ni4 and Ni5 is less sure than the known error says. In our repeats of gradients over 0.3 × 10²¹ V/m² that passed our other checks, our DFT code's and VASP's sizes differed by over a quarter at 17 of 48 sites of Ni and 12 of 44 of Ir, against 4% of all others.", "At Si1, Si2 and Si3, a coarser mesh of k-points may change the gradient by up to a quarter, or by 0.04 × 10²¹ V/m² where it is small."]}, "run_times": {"this_property": ["Our DFT code, r²SCAN single point with electric field gradients, 2 runs (36 atoms): 91 s (140 k-points) and 1.7 min (216 k-points) on 16 vCPUs (Intel Xeon).", "Our DFT code, r²SCAN single point (36 atoms, 200 k-points): 2.6 min on 16 vCPUs (Intel Xeon).", "Together these used 93 vCPU-minutes."]}}